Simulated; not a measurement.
{"formula": "Ca8ZnCo3Si8O28", "space_group": "P-4", "property": "relaxed structure and formation energy", "method": {"name": "r²SCAN+U (U = 2.3 eV on Co)", "program": "dft", "known_error": "On oxides and halides with a U in our tests, it missed measured formation enthalpies by 0.03 eV per atom and volumes by 1% on average. Its competing phases and elements may have used any of our builds. Put on one zero, their energies agreed within 0.13 meV per atom in nine of ten, but about one magnetic run in fifty ended in another state."}, "notes": ["A learned potential took the relaxation's first steps, and DFT finished it. No distortion of lower symmetry was looked for, except any that an order of spins or orbitals brings, so the crystal may be unstable against one.", "The hull is built from a list of measured and predicted phases of these elements, in the same method. Most of those were relaxed by a learned potential and then loosely by DFT, which in a few left the potential's cell as it was.", "The energies of the metals with a U, and of O₂, F₂ and Cl₂, each have a shift that is fitted to measured formation enthalpies.", "A label such as Ca1 counts that element's sites, in the structure's order.", "Our list of phases has no other structure of this formula, so none was compared.", "The relaxed crystal is itself among the listed phases, one from the Materials Project.", "In our tests on oxides, the gap in r²SCAN with a U missed measured ones by 0.5 eV on average, and was about as often too wide as too narrow.", "r²SCAN+U can choose the wrong magnetic order, or give one to a crystal that really has none."], "caution": "Some of these results are doubtful; see the notes after them.", "values": {"formation_energy_eV_per_atom": -3.017, "energy_above_hull_meV_per_atom": 13, "band_gap_eV": 3.64, "density_g_per_cm3": 3.35, "volume_Å3_per_atom": 12.76, "magnetic_order": "ferrimagnetic", "kind_of_order_is_decided_in_this_method": false, "net_moment_μB_per_formula_unit": 3.0, "dimensions_of_bonding": 3, "is_polar": false, "nearest_neighbours_Å": {"Si–O": 1.6, "Zn–O": 1.93, "Co–O": 1.95, "Ca–O": 2.39}, "neighbours": {"Ca1 and Ca2": "8 O at 2.39 to 2.75 Å", "Zn": "4 O at 1.93 Å [ZnO₄ tetrahedron]", "Co1 and Co2": "4 O at 1.95 Å [CoO₄ tetrahedron]", "Si1 and Si2": "4 O at 1.60 to 1.66 Å [SiO₄ tetrahedron, angles 101 to 118°]", "O1, O4 and O7": "1 Si at 1.63 Å, 1 Co at 1.95 Å (Si–O–Co 116°) and 2 Ca at 2.39 to 2.67 Å", "O2": "1 Si at 1.63 Å, 1 Zn at 1.93 Å (Si–O–Zn 117°) and 2 Ca at 2.39 and 2.67 Å", "O3 and O6": "1 Si at 1.60 Å and 3 Ca (1 at 2.43 to 2.44 and 2 at 2.73 to 2.75 Å)", "O5": "2 Si at 1.66 Å (139° apart) and 2 Ca at 2.45 Å"}, "shortest_distances_of_other_pairs_Å": {"Ca–Si": 3.01, "Zn–Si": 3.03, "Co–Si": 3.04, "Si–Si": 3.12, "Ca–Ca": 3.74, "Ca–Zn": 3.83, "Ca–Co": 3.83}, "lowest_mixture_of_other_formulas": [{"formula": "CaSiO3", "space_group": "P-1", "share_of_atoms": 0.833, "formation_energy_eV_per_atom": -3.365, "structure_is_from": "the Materials Project"}, {"formula": "CoO", "space_group": "P6_3mc", "share_of_atoms": 0.125, "formation_energy_eV_per_atom": -1.233, "structure_is_from": "the Materials Project"}, {"formula": "ZnO", "space_group": "P6_3mc", "share_of_atoms": 0.042, "formation_energy_eV_per_atom": -1.71, "structure_is_from": "the Materials Project"}], "energy_above_that_mixture_meV_per_atom": 13}, "structure": {"cell": {"a": 11.067, "c": 5.001}, "sites": [["Ca", "4h", 0.0811, 0.2497, 0.4976], ["Ca", "4h", 0.2502, 0.5813, 0.5005], ["Zn", "1a", 0, 0, 0], ["Co", "1c", 0.5, 0.5, 0], ["Co", "2g", 0, 0.5, -0.0007], ["Si", "4h", 0.109, 0.7507, 0.0675], ["Si", "4h", 0.2499, 0.3907, 0.9297], ["O", "4h", 0.0518, 0.6347, 0.2223], ["O", "4h", 0.0515, 0.8668, 0.221], ["O", "4h", 0.1079, 0.75, 0.748], ["O", "4h", 0.1342, 0.4481, 0.7747], ["O", "4h", 0.2491, 0.2497, 0.8155], ["O", "4h", 0.25, 0.3931, 0.249], ["O", "4h", 0.3663, 0.4469, 0.7749]], "relaxed_in": "r²SCAN+U (U = 2.3 eV on Co)", "before_relaxation": {"source": "a calculated one from the Materials Project", "space_group": "P-4", "cell": {"a": 11.192, "c": 5.062}, "sites": [["Ca", "4h", 0.081, 0.25, 0.4962], ["Ca", "4h", 0.25, 0.581, 0.5039], ["Zn", "1a", 0, 0, 0], ["Co", "1c", 0.5, 0.5, 0], ["Co", "2g", 0, 0.5, 0.0001], ["Si", "4h", 0.1091, 0.7501, 0.0625], ["Si", "4h", 0.25, 0.3908, 0.9371], ["O", "4h", 0.0514, 0.6348, 0.2186], ["O", "4h", 0.0514, 0.8656, 0.2181], ["O", "4h", 0.1071, 0.7498, 0.7438], ["O", "4h", 0.1346, 0.4485, 0.7813], ["O", "4h", 0.2499, 0.2499, 0.822], ["O", "4h", 0.25, 0.393, 0.2558], ["O", "4h", 0.3654, 0.4485, 0.7813]]}}, "notes_on_the_results": {"notes": ["Through its 8 O, Ca1 shares a face with 1 Ca, edges with 4 Ca and 3 Si, and corners with 2 Zn, 2 Co and 3 Si. Through its 8 O, Ca2 shares a face with 1 Ca, edges with 4 Ca and 3 Si, and corners with 4 Co and 3 Si. Through its 4 O, Zn shares corners with 8 Ca and 4 Si. Through its 4 O, each Co shares corners with 8 Ca and 4 Si. Through its 4 O, Si1 shares edges with 3 Ca, and corners with 3 Ca, 1 Zn, 1 Co and 1 Si (Si–O–Si 139°). Through its 4 O, Si2 shares edges with 3 Ca, and corners with 3 Ca, 2 Co and 1 Si (Si–O–Si 139°).", "The formation energy is relative to fcc Ca, hcp Zn, Co's fitted energy, diamond Si and O₂'s fitted energy.", "The CoO in the mixture lies 4 meV per atom below its usual form, which is in space group Fm-3m (COD 1533087).", "The magnetic order is undecided, since the lowest states are too close to rank with confidence.", "Occupations of the d shells' natural orbitals, out of 1 for each spin, with U = 2.3 eV on Co: Co1, majority 1.00 × 2, 0.99 × 3 and minority 1.00 × 2, 0.10, 0.09 × 2; Co2, majority 1.00 × 2, 0.99 × 3 and minority 1.00 × 2, 0.10, 0.09 × 2.", "The electrons with a U may settle in several states, and this is the lowest that a search found in this cell.", "Whether the band gap is direct is left open, since the calculated cell is nearly 2 copies of a smaller one, whose bands it folds together."]}, "run_times": {"relaxation_and_ground_state": ["The learned potential PET-OMat, first guess at the structure, which DFT may not use (48 atoms): 11 s on 4 vCPUs (Intel Xeon).", "r²SCAN+U single point, 3 runs (spin-polarised): from 23 s (48 atoms, 16 k-points) to 2.5 min (96 atoms, 36 k-points) on 16 vCPUs (AMD EPYC), summing to 3.5 min.", "r²SCAN+U single point, 11 runs (spin-polarised): from 35 s (48 atoms, 12 k-points, light settings) to 3.6 min (48 atoms, 72 k-points) on 4 vCPUs, summing to 16 min.", "r²SCAN+U single point (96 atoms, 2×2×2 k-mesh, spin-polarised, light settings): 4 s on one H100 GPU.", "r²SCAN+U search for the lowest filling of the orbitals, 2 runs (48 atoms, 4 k-points, spin-polarised, light settings): 47 s to 6.1 min each on 4 vCPUs.", "r²SCAN+U relaxation (48 atoms, 16 k-points, spin-polarised, 5 steps): 3.3 min on 4 vCPUs (Intel Xeon 6975P-C).", "r²SCAN+U single point (48 atoms, 12 k-points, light settings): 60 s on 4 vCPUs (AMD EPYC 9R45).", "r²SCAN+U single point with band energies, 2 runs (48 atoms, 72 k-points, spin-polarised): 92 s (bands at 3 k-points) and 2.4 min (bands at 28 k-points) on 16 vCPUs (AMD EPYC).", "Together these used 3.8 vCPU-hours and 4 s of an H100."]}}